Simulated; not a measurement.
{"formula": "Ba4Zr3TiO12", "space_group": "P4/mmm", "property": "refractive index and optical absorption", "method": {"name": "r²SCAN by independent particles, moved to HSE06's gap, without excitons, local fields, phonons or spin–orbit coupling", "program": "dft", "known_error": "In our tests on 54 crystals with direct gaps over 1.2 eV, it missed the refractive index measured below the gap by 3% on average, while Abbe numbers were about a quarter too high, and absorption near the edge was often only half the measured."}, "notes": ["The onsets share the error of HSE06's gap. In our tests on 25 oxides of early transition metals to which it gave 2 to 4 eV, HSE06 missed the measured gap, mostly an edge of absorption, by 0.4 eV on average, and was usually too wide.", "The remaining notes are on the crystal's structure and ground state.", "The gap in r²SCAN is typically 20 to 30% too narrow, by our tests."], "structure": {"cell": {"a": 4.165, "c": 16.566}, "sites": [["Ba", "2g", 0, 0, 0.1278], ["Ba", "2g", 0, 0, 0.3831], ["Zr", "1c", 0.5, 0.5, 0], ["Zr", "2h", 0.5, 0.5, 0.2546], ["Ti", "1d", 0.5, 0.5, 0.5], ["O", "2e", 0, 0.5, 0.5], ["O", "2f", 0, 0.5, 0], ["O", "2h", 0.5, 0.5, 0.1276], ["O", "2h", 0.5, 0.5, 0.3836], ["O", "4i", 0, 0.5, 0.2544]], "relaxed_in": "r²SCAN", "starting_structure": "a calculated one from the Materials Project"}, "values": {"refractive_index_at_long_wavelengths": 2.09, "electronic_permittivity": 4.38, "refractive_index_at_589_nm": 2.15, "birefringence_at_long_wavelengths": 0.006, "birefringence_at_589_nm": 0.004, "abbe_number": 27, "onset_of_direct_absorption_at_1_per_μm_eV": 3.53, "onset_above_band_gap_eV": 0.2, "onset_of_direct_absorption_at_10_per_μm_eV": 4.67, "direct_absorption_at_589_nm_per_μm": 0, "efficiency_of_an_ideal_solar_cell_0.5_μm_thick_by_direct_absorption_percent": 0.9}, "ground_state": {"method": "r²SCAN", "program": "dft", "energy_above_hull_meV_per_atom": 12, "magnetic_order": "none"}, "notes_on_the_results": {"notes": ["Every transition is moved up by 1.07 eV, which makes the least direct gap 3.50 eV, as in HSE06. The band gap in HSE06 is 3.33 eV, and without phonons nothing is absorbed between the two.", "The transition across r²SCAN's least direct gap, at Γ, is weak: its Kane energy 2|p|²/m is 0.63 eV, as a mean over polarisations (0.95 across c and 0.00 along c). That is summed over the 2 transitions within about 0.03 eV of the lowest. The first transition at that point whose mean Kane energy is 1 eV or more lies 0.79 eV higher.", "Some polarisation reaches 1 per μm at 3.51 eV, and at 4.29 eV all of them do, a spread of 0.78 eV. By axis, it is first reached at 3.51 eV across c and 4.29 eV along c.", "Up to 11 eV, the mean ε₂, smoothed, has peaks of 2.9 at 5.3 eV, 6.3 at 7.9 eV and 6.0 at 9.9 eV."]}, "run_times": {"this_property": ["HSE06 single point with band energies (20 atoms, 36 k-points, bands at 4 k-points): 26 s on 16 vCPUs (AMD EPYC).", "r²SCAN single point with independent-particle optics, 2 runs (20 atoms, 64 k-points): 19 s (1 k-point for the optics, 69 empty bands) and 10 min (102 empty bands) on 4 vCPUs (AMD EPYC).", "Together these used 49 vCPU-minutes."]}}